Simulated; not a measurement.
{"formula": "BiVSe2", "space_group": "C2", "property": "orbital make-up of the electronic states", "method": {"name": "r²SCAN, with Löwdin's projections of the states", "program": "our DFT code", "known_error": "In our tests on 61 crystals, our DFT code and VASP agreed within 0.05 eV on a centre and 1 point on a share nine times in ten, but another choice of orbitals often changes a share by 10 to 60% of itself, and typically moves a centre by 0.1 eV, or by 0.3 for an early metal's d and 0.7 for a metal's p."}, "notes": ["Our DFT code projects the states on free atoms' orbitals, made orthogonal by Löwdin's method, and our own script averages over energy, so counts and shares are approximate.", "A shell's centre is the mean energy of the middle 80% of its filled states, over all its element's atoms, and its marks are the means around their 10% and 90% points. Its count includes its share of the bonds, so a formally empty shell has one too.", "Energies are from the Fermi level, and states are counted down to −17 eV. A shell may have gaps between its marks, so its centre is a mean and needn't be a level. Weight in a distant band can pull a mark far out, and the centre too.", "Densities of states are of both spins, and are converged to about 5%, except beside narrow peaks and in dips. Those at the Fermi level are averaged over about 0.1 eV, so beside a steep edge they take in its tail.", "The rest of the states lies in shells that aren't named, such as most elements' outer s, or in no orbital, as between the atoms. Most metals' empty p shells aren't projected on, so their neighbours' counts and shares take in part of that weight.", "These states are calculated without spin–orbit coupling, which would split Bi 6p and Se 4p.", "The remaining notes are on the crystal's structure and ground state.", "Without a U, r²SCAN can turn an insulating sulfide or selenide with moments into a metal, as r²SCAN did GaV₄S₈ in our tests, though most such metals had no gap in HSE06 either.", "r²SCAN can give a metal moments that are too large, or that the real one lacks, and can choose the wrong order."], "structure": {"cell": {"a": 17.515, "b": 3.669, "c": 6.171, "beta": 95.57}, "sites": [["Bi", "2a", 0, 0, 0], ["Bi", "2b", 0, 0.3629, 0.5], ["V", "4c", 0.2484, 0.4485, 0.2777], ["Se", "4c", 0.1638, 0.4462, 0.5704], ["Se", "4c", 0.1719, 0.9519, 0.0622]], "relaxed_in": "r²SCAN", "starting_structure": "a calculated one from the Alexandria database"}, "values": {"filled_shells": {"Bi 6s": {"electrons_per_atom": 1.9, "centre_eV": -10.91, "lower_mark_eV": -12.8, "upper_mark_eV": -6.8}, "Bi 6p": {"electrons_per_atom": 2.8, "centre_eV": -2.83, "lower_mark_eV": null, "upper_mark_eV": -0.7}, "V 3d": {"electrons_per_atom": 3.7, "centre_eV": -1.91, "lower_mark_eV": -5.0, "upper_mark_eV": -0.4}, "Se 4p": {"electrons_per_atom": 4.6, "centre_eV": -3.28, "lower_mark_eV": -5.1, "upper_mark_eV": -1.4}}, "states_at_the_fermi_level_per_eV_per_atom": 0.17, "mean_states_per_eV_per_atom_in_ranges_from_the_fermi_level": {"−1.5 to 0 eV": 0.58, "−0.3 to 0 eV": 0.31, "0 to 0.3 eV": 0.22, "0 to 1.5 eV": 0.47}, "shares_at_the_fermi_level_percent": {"Bi 6p": 56, "V 3d": 27, "Se 4p": 11, "Bi 6s": 4, "the rest": 3}, "states_at_the_fermi_level_per_eV_per_atom_of_its_element": {"Bi 6s": 0.025, "Bi 6p": 0.37, "V 3d": 0.18, "Se 4p": 0.037}}, "ground_state": {"method": "r²SCAN", "program": "our DFT code", "energy_above_hull_meV_per_atom": 73, "magnetic_order": "antiferromagnetic"}, "notes_on_the_results": {"notes": ["Part of Bi 6p lies far down, among the s bands, which pull its lower mark down to −7.5 eV, so that isn't given as a value.", "Within 1.5 eV of the Fermi level the density of states, per eV and atom and averaged over about 0.1 eV, is highest (0.95) at −0.45 eV. It stays above half of that from −1.08 to −0.23 eV. Within 1.5 eV of the Fermi level it is lowest (0.17) at the Fermi level.", "The remaining notes are on the crystal's structure and ground state.", "Spin–orbit coupling takes the ground state's density of states at the Fermi level from 0.17 to 0.22 per eV per atom."]}, "run_times": {"this_property": ["Our DFT code, r²SCAN single point with density of states (16 atoms, 180 k-points, 792-point k-mesh for the density of states, spin-polarised): 6.7 min on 16 vCPUs (AMD EPYC)."]}}